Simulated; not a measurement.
{"material": "amorphous In₉₂Si₈ oxide", "nominal_atomic_percent": {"In": 36.22, "O": 60.63, "Si": 3.15}, "how_its_cells_were_made": "The learned potential PET-MAD-S 1.6 cooled 6 melts of about 100 atoms (starting temperature 3300 to 3600 K) at 73 to 79 K/ps, with its pressure corrected to DFT's, to 45% of their starting temperature, and then to 300 K in a few ps. VASP, in r²SCAN+rVV10 without spin, then relaxed each glass's atoms and volume at 0 K. Springs kept the hot anions from pairing. So fast a quench leaves more disorder than a real glass has, and the composition may really crystallise or unmix.", "cells": 6, "density": {"method": "The volume that VASP's r²SCAN+rVV10 gave after the learned potential's quench.", "known_error": "It was 4% from the measured density (root mean square) in 45 oxide glasses and dense films.", "g_per_cm3": 6.53}, "thermal_conductivity": {"method": "Calculated by the harmonic theory of Allen and Feldman, in r²SCAN+rVV10 without spin, by our plane-wave PAW DFT code. That relaxed each cell's atoms again at its volume, to 0.003 eV/Å, and found its force constants by perturbation theory, at 500 eV and Γ. They were interpolated to 4×4×4 wavevectors, with the long-ranged forces of the Born charges. A mode's diffusivity sums its couplings to the others by the heat flux, and we gave that sum's delta function a Gaussian's standard deviation of 1 meV, which is four spacings of the lower half of the modes. The modes have Bose–Einstein statistics, and the structure is frozen at every temperature. Anharmonicity, the long free paths of sound waves, any electrons' heat and a film's interfaces are left out.", "known_error": "It usually reads low, and it failed its check on films. For about 55 bulk oxide glasses at room temperature, it gave a median 0.8 of the measured value, and 0.65 to 1.1 for eight in ten. About a quarter of those were measured as diffusivities, which we multiplied by our own heat capacities. For 19 oxide and nitride films the median was 0.8 too, but that range was 0.5 to 1.6, and it predicted the changes between one laboratory's films no better than assuming none. In–Zn and In–Ga–Zn oxides read 0.45 to 0.75, and no oxide of Hf or Zr could be checked. Other temperatures are nearly unchecked, and the cold values can be much lower still, as Si₃N₄'s was at 100 K.", "numerical_tests": "In tests on three to fourteen oxide cells each, other k-points, a higher cutoff or HSE06 moved the value at 300 K by under 2%. Twice the atoms moved Al₂O₃'s by 2%, and SiO₂'s by −1 ± 8%. VASP's force constants, with our own sum, agreed within 3% in two cells.", "at_300_k_w_per_m_k": 0.735, "its_standard_error_over_the_cells": 0.009, "by_cell_at_300_k_w_per_m_k": {"1": 0.731, "2": 0.729, "3": 0.721, "4": 0.761, "5": 0.759, "6": 0.708}, "thermal_diffusivity_at_300_k_mm2_per_s": 0.302, "by_temperature_w_per_m_k": {"100 K": 0.424, "150 K": 0.551, "200 K": 0.637, "250 K": 0.695, "300 K": 0.735, "400 K": 0.782, "500 K": 0.808, "600 K": 0.823}}, "minimum_thermal_conductivity": {"method": "Cahill and Pohl's formula, for comparison, with the speeds of sound from Voigt's averages of VASP's r²SCAN+rVV10 elastic constants. For those a learned potential proposed how the ions follow a strain.", "known_error": "For about 75 oxides and nitrides, the value at 300 K was a median 1.0 times the measured one, and 0.7 to 1.6 for eight in ten. Such cells' Young's moduli average about a fifth under the measured ones, so the speeds are probably a tenth low.", "longitudinal_and_transverse_speeds_km_per_s": [4.97, 2.49], "at_300_k_w_per_m_k": 0.89, "at_high_temperature_w_per_m_k": 0.99}, "thermodynamics": {"method": "Our harmonic sums over the same r²SCAN+rVV10 modes of our DFT code, at constant volume.", "known_error": "They weren't checked against measurements. They leave out anharmonicity, expansion, the glass transition and the configurational entropy.", "heat_capacity_j_per_g_k": {"100 K": 0.17, "150 K": 0.244, "200 K": 0.301, "250 K": 0.342, "300 K": 0.372, "400 K": 0.41, "500 K": 0.431, "600 K": 0.444}, "vibrational_entropy_at_300_k_j_per_k_and_mole_of_atoms": 21.9, "zero_point_energy_mev_per_atom": 63.8}, "vibrations": {"method": "Our sums over the same harmonic r²SCAN+rVV10 modes and Allen–Feldman diffusivities of our DFT code, with the cells pooled. A participation ratio is 1 where all atoms share a mode's energy equally.", "known_error": "They weren't checked against measurements. In four cells of various glasses, VASP's wavenumbers agreed within about 5 cm⁻¹ (root mean square). So small a cell describes the lowest band poorly, and overstates a localised mode's participation ratio.", "columns": ["per cent of the modes", "their mean diffusivity in mm²/s", "per cent of the conductivity at 300 K", "their mean participation ratio at Γ", "per cent of the infrared intensity at Γ, by the Born charges of every cell"], "by_wavenumber_per_cm": {"0 to 100": [11.9, 0.503, 25.2, 0.26, 1.5], "100 to 200": [21.8, 0.385, 34.3, 0.34, 7.7], "200 to 300": [15.3, 0.224, 13.0, 0.35, 14.2], "300 to 400": [12.9, 0.221, 9.6, 0.26, 21.1], "400 to 500": [12.9, 0.247, 9.3, 0.26, 24.6], "500 to 600": [12.9, 0.214, 6.8, 0.24, 13.2], "600 to 700": [7.4, 0.102, 1.6, 0.1, 4.5], "700 to 800": [0.9, 0.015, 0.0, 0.02, 1.1], "800 to 900": [1.9, 0.024, 0.1, 0.04, 4.1], "900 to 1000": [1.8, 0.058, 0.1, 0.04, 6.7], "1000 to 1100": [0.3, 0.037, 0.0, 0.03, 1.0], "1100 to 1200": [0.1, 0.01, 0.0, 0.02, 0.2]}}, "dielectric_response": {"method": "Perturbation theory in r²SCAN+rVV10 by our DFT code, on a shifted 2×2×2 mesh, with the ions' part from the harmonic modes at Γ. One soft mode can dominate that part in a cell, so these are medians over every cell.", "known_error": "These weren't themselves checked against measurements. In 356 oxide cells both constants were a median 2% above those of a method in VASP, whose static constant erred by about 25% against measured oxides. That one was 1.6 to 1.8 times too high for five of nine films with much La or Zr, and only 0.4 to 0.6 of the four highest measured constants, those of Nb₂O₅, SrTa₂O₆, LaLuO₃ and a bismuth borate.", "electronic_dielectric_constant": 4.32, "static_dielectric_constant": 14.6, "mean_born_charges_e": {"In": 3.25, "O": -2.11, "Si": 3.23}}, "run_times": ["r²SCAN+rVV10 relaxation, perturbation theory with a field and Allen–Feldman sums in our DFT code, 6 runs (99 to 102 atoms): 512 to 682 s each on 16 vCPUs (AMD EPYC)."]}